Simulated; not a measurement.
{"formula": "MnOAt2", "space_group": "C2/m", "property": "magnetic ground state among collinear orders", "method": {"name": "r²SCAN+U+rVV10 (U = 1.7 eV on Mn)", "program": "dft", "known_error": "On oxides and halides with a U in our tests, it told rightly whether a magnet has a net moment or is an antiferromagnet in 158 of 184, missed measured ordered moments by 0.3 μB on average, and gave an order to 10 of 11 that really have none."}, "notes": ["The moments are spins alone, and a site's is that within a sphere whose radius is about 0.4 of its atom's shortest bond.", "The values with spin–orbit coupling rest on a further run, with no atom moved and the spins started along c. All the others leave it out.", "The polarisation is averaged over about 0.1 eV.", "Moments that are too large can reverse the polarisation's sign, as they do in iron.", "Nearly all the compounds of At from which the hull is built are copies of like elements' compounds, so a missing competing phase is likelier than usual.", "Spin–orbit coupling, left out unless a result names it, is strong in At. In our r²SCAN tests it raised four astatides' formation energies by 0.2 eV per At atom, lowered KAtF₄'s by as much, and narrowed the astatides' gaps by up to 0.9 eV."], "caution": "Some of these results are doubtful; see the notes after them.", "structure": {"cell": {"a": 16.235, "b": 3.449, "c": 8.864, "beta": 105.4}, "sites": [["Mn", "4i", 0.036, 0, 0.2719], ["O", "4i", 0.4918, 0, 0.7473], ["At", "4i", 0.1429, 0, 0.5805], ["At", "4i", 0.1448, 0, 0.0675]], "relaxed_in": "r²SCAN+U+rVV10 (U = 1.7 eV on Mn)", "starting_structure": "a guess, made by putting other elements into another crystal's structure, with its cell estimated from like compounds, by learned potentials and a fit to DFT's volumes"}, "values": {"magnetic_order": "ferromagnetic", "kind_of_order_is_decided_in_this_method": false, "net_moment_μB_per_formula_unit": 4.0, "magnetisation_T": 0.39, "site_moments_μB": {"Mn": 3.21}, "spin_polarisation_at_fermi_level_percent": 7, "with_spin_orbit": {"sizes_of_spin_moments_μB": {"Mn": 3.24}, "net_spin_moment_μB_per_formula_unit": 4.07}, "without_it_on_the_same_k_points": {"sizes_of_spin_moments_μB": {"Mn": 3.21}, "net_spin_moment_μB_per_formula_unit": 4.0}, "list_of_orders": [{"order": "parallel spins", "energy_meV_per_magnetic_atom": 0}, {"order": "spins opposed in none of the Mn–Mn pairs at 3.45 Å, none at 4.49 Å, all at 4.66 Å and all at 7.26 Å", "energy_meV_per_magnetic_atom": 2.0}, {"order": "spins opposed in none of the Mn–Mn pairs at 3.45 Å, all at 4.49 Å, all at 4.66 Å and none at 7.26 Å", "energy_meV_per_magnetic_atom": 2.6}, {"order": "spins opposed in none of the Mn–Mn pairs at 3.45 Å, none at 4.49 Å, none at 4.66 Å and all at 7.26 Å", "energy_meV_per_magnetic_atom": 2.8}, {"order": "spins opposed in all of the Mn–Mn pairs at 3.45 Å, none at 4.49 Å, none at 4.66 Å and half at 7.26 Å", "energy_meV_per_magnetic_atom": 50}]}, "ground_state": {"method": "r²SCAN+U+rVV10", "program": "dft", "energy_above_hull_meV_per_atom": 288}, "notes_on_the_results": {"notes": ["By their coarse meshes of k-points, the list's energies can be several meV off.", "The magnetic order is undecided, since the lowest states are too close to rank with confidence. One of them has opposed spins and no net moment, and the values are for another. The pairs that O bridges at over 140° are Mn–O–Mn at 3.45 Å (152°).", "This is the lowest state found from 20 collinear starts. The list's distances and energies, per Mn, are from rougher runs with fewer k-points, on the structure relaxed from parallel spins. With the two compared states relaxed and with the full k-points, the best other state lies 2.0 meV per Mn higher. The list leaves out further states, from +3.0 up.", "The electrons with a U may settle in several states, and this is the lowest that a search found in this cell.", "The crystal comes out as a metal with its U, which suits insulators: a U favours moments, and an order of charges or orbitals that would open a gap can be missed.", "Spin–orbit coupling takes the ground state's density of states at the Fermi level from 0.15 to 0.29 per eV per atom."]}}